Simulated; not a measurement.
{"formula": "CeNdN2", "space_group": "R-3m", "property": "optical response and colour of a metal", "method": {"name": "r²SCAN", "program": "our DFT code", "known_error": "In our tests on 21 metals, its reflectance near 633 nm missed the measured one by 4 percentage points in the median, but by 19 to 28 in copper, TiN and AuAl₂, and in an earlier test by 38 in VN."}, "notes": ["The spectrum is that of independent particles, without local fields or spin–orbit coupling. The free electrons' damping isn't calculated, but taken as 0.1 eV. The transitions between bands are smeared by 0.1 eV, and their lifetimes, which would smooth peaks and dips, are left out.", "A reflectance is a flat surface's at normal incidence, and the colour is that of its mirror reflection in daylight. They and ε are means over polarisations. The film is free-standing and has that mean ε, and the sunlight is AM1.5G. The sphere is far smaller than the wavelength, and a value for a range is a mean over photon energy. The dip is the lowest clear local minimum from 390 to 750 nm, and its place is only rough.", "The lowest plasmon is taken as the first energy at which ε₁ rises through zero with an ε₂ under 2, or under 5 if that zero is sharp. The strongest peak of energy loss can lie far higher. Over 8 eV ε₁ often grazes zero, so the plasmon can be many eV wide, and another zero could have counted. Its energy hasn't been tested against measurement.", "The remaining notes are on the crystal's structure and ground state.", "Nd is calculated as trivalent, with its 4f electrons held in the core, so their moment and levels are left out. Its PAW file is pslibrary's, regenerated with an added f projector that was set by agreement with VASP.", "r²SCAN leaves the 4f electron of trivalent Ce at the Fermi level, which can make an insulator a metal. A partly filled 4f shell has several states in r²SCAN, and a calculation can end in one that is up to 0.1 eV per atom above the lowest.", "r²SCAN can give a metal moments that are too large, or that the real one lacks, and can choose the wrong order."], "caution": "The crystal's structure or ground state is in some doubt; see the notes after the results.", "values": {"unscreened_plasma_energy_of_free_electrons_eV": 2.44, "least_unscreened_plasma_energy_over_polarisations_eV": 1.97, "polarisation_of_plasmon_and_onset": "across c", "lowest_plasmon_eV": 12.62, "interband_onset_eV": null, "reflectance_percent": {"450 nm": 24, "550 nm": 23, "633 nm": 37, "650 nm": 37}, "permittivity_at_633_nm": {"ε1": 3.1, "ε2": 9.6}, "dip_in_reflectance": {"wavelength_nm": 520, "reflectance_percent": 22}, "interband_ε2": {"0.5 eV": 43, "0.75 eV": 10, "1 eV": 4.7, "1.25 eV": 4.7, "1.5 eV": 4.8, "2 eV": 8.5, "3 eV": 5.4, "5 eV": 3.4}, "colour_CIELAB": {"L*": 58, "a*": 12, "b*": 3, "C*": 13}, "sunlight_absorbed_by_an_opaque_piece_percent": 65, "daylight_through_a_10_nm_film_percent": 58, "width_of_hyperbolic_range_eV": 0.0, "absorption_of_a_small_sphere_in_water_um2_per_um3": {"400 to 700 nm": 14, "700 to 1350 nm": 12}, "mean_interband_ε2_from_800_to_2500_nm": 10}, "structure": {"cell": {"a": 3.609, "c": 17.702}, "sites": [["Ce", "3a", 0, 0, 0], ["Nd", "3b", 0, 0, 0.5], ["N", "6c", 0, 0, 0.2539]], "relaxed_in": "r²SCAN", "starting_structure": "a calculated one from the Materials Project"}, "ground_state": {"method": "r²SCAN", "program": "our DFT code", "energy_above_hull_meV_per_atom": 0, "magnetic_order_without_the_4f_moments_of_Nd": "antiferromagnetic", "kind_of_order_is_decided_in_this_method": false}, "notes_on_the_results": {"notes": ["The free electrons' plasma energy is 2.44 eV (2.6 across c and 2.0 along c). The plasmon is given for light polarised across c, where the crystal conducts best. That polarisation's ε₁ first rises through zero at 1.20 eV, but with an ε₂ of 5.3 that is too damped to count as a plasmon. The lowest zero that is sharp, or has little loss, is the plasmon at 12.62 eV. By axis, the lowest plasmons are: none under 8 eV (a zero at 1.20 eV is too damped) across c and 1.09 eV along c.", "Up to 8 eV, the mean ε₂ of the transitions between bands has local peaks of 10 at 1.9 eV and 7.0 at 4.0 eV. For light polarised across c, the ε₂ of the transitions between bands is already over 1 at 0.3 eV, the lowest energy that is looked at, so no onset is given. A clear window, in which it stays under 1 just above the plasmon, is looked for only where the plasmon lies under 5 eV.", "Between 0.5 and 5 eV, a small sphere of it in water absorbs with its most prominent peak at 4.56 eV, where its cross-section for each volume is 46 μm² per μm³ and ε is 1.5 + 5.2i for the polarisation that absorbs most. The sphere's plasmon needs ε₁ near −3.5 and a small ε₂.", "From 1.09 eV to 1.20 eV, ε₁ is negative for one polarisation and positive for another. But to count as hyperbolic it has to be larger in size than ε₂ in both, and no such range is 0.05 eV wide. Within that stretch it comes nearest at 1.12 eV, where ε is −1.3 + 5.2i across c and 1.2 + 3.3i along c.", "These are the figures of the magnetic order that is given, and can change much with that order. The plasma energy and colour can be far off if the moments are false. Correlation, which makes the electrons of a narrow f band heavier, is left out, so the real plasma energies are probably lower. The 4f electrons of Nd are held in the core, so every transition from or to them is missing. r²SCAN misplaces the f levels of Ce, so the transitions from or to them are unreliable.", "The remaining notes are on the crystal's structure and ground state.", "The magnetic order is undecided, since the lowest states are too close to rank with confidence."]}, "run_times": {"this_property": ["Our DFT code, r²SCAN single point with independent-particle optics (8 atoms, 2,400 k-points, 75 empty bands, k·p interpolation between the k-points, spin-polarised): 87 min on 16 vCPUs (Intel Xeon)."]}}